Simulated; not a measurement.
{"formula": "Re2Al", "space_group": "I4/mmm", "property": "relaxed structure and ground state", "method": {"name": "r²SCAN", "program": "dft", "spin_orbit_shift_from": {"band gap": "r²SCAN+SOC", "formation energy": "r²SCAN+SOC"}, "in_general": "The crystal is relaxed with density functional theory in a plane-wave PAW code, using r²SCAN, a meta-GGA functional, with spin. DFT starts from a learned potential's guess (PET-MAD or PET-OMat) where that lies near the starting structure, and from the starting structure too where the guess goes far. A few collinear magnetic orders are tried wherever a moment survives, and the relaxation keeps the starting symmetry unless such an order lowers it. All this is at 0 K, for perfectly ordered crystals, without zero-point energy, spin–orbit coupling, a Hubbard U or long-range dispersion forces."}, "structure": {"cell": {"a": 2.984, "c": 9.564}, "sites": [["Re", "4e", 0, 0, 0.3307], ["Al", "2a", 0, 0, 0]], "relaxed_in": "r²SCAN", "starting_structure": "a calculated one from the Materials Project", "before_relaxation": {"space_group": "I4/mmm", "cell": {"a": 2.994, "c": 9.54}, "sites": [["Re", "4e", 0, 0, 0.331], ["Al", "2a", 0, 0, 0]]}}, "values": {"volume_Å3_per_atom": 14.2, "density_g_per_cm3": 15.57, "formation_energy_eV_per_atom": -0.306, "cohesive_energy_eV_per_atom": 6.53, "band_gap_eV": 0.0, "formation_energy_with_spin_orbit_eV_per_atom": -0.268, "band_gap_with_spin_orbit_eV": 0.0, "magnetic_order": "none"}, "notes_on_the_results": {"notes": ["Relaxed Re₂Al: space group I4/mmm, 3 atoms in the primitive cell, 14.20 Å³ per atom, 15.57 g/cm³", "Neighbours: Re has 9 Re (4 at 2.61, 4 at 2.98 and 1 at 3.24 Å) and 4 Al at 2.66 Å [1 more Al at 3.16 Å]. Al has 8 Re at 2.66 Å and 4 Al at 2.98 Å.", "Formation energy: −0.306 eV per atom, from hcp Re (space group P6_3/mmc) and fcc Al (space group Fm-3m).", "Magnetism: no moments. No lower state came from starting with parallel spins.", "Band gap (r²SCAN): none, so it is a metal. The density of states at the Fermi level, averaged over about 0.1 eV, is 0.46 per eV per atom.", "In r²SCAN it is a metal with spin–orbit coupling and without it. The coupling raises the density of states at the Fermi level by 0.01 per eV per atom, to 0.47.", "In r²SCAN the coupling raises the formation energy by 0.038 eV per atom, to −0.268."]}, "run_times": {"this_calculation": ["r²SCAN single point, 4 runs (3 atoms): from 4 s (800 k-points, light settings) to 7 s (800 k-points, spin-polarised, light settings) on 4 vCPUs (AMD EPYC), summing to 22 s.", "r²SCAN relaxation (3 atoms, 972 k-points, 5 steps): 9 s on 4 vCPUs (AMD EPYC).", "r²SCAN relaxation (3 atoms, 6,561 k-points, 6 steps): 9 s on 16 vCPUs (AMD EPYC).", "r²SCAN single point with band energies (3 atoms, 1,125 k-points, bands at 544 k-points): 8 s on 4 vCPUs (AMD EPYC).", "r²SCAN single point with density of states (3 atoms, 4,000 k-points): 11 s on 4 vCPUs (AMD EPYC).", "r²SCAN+SOC single point with density of states (3 atoms, 4,000 k-points): 11 s on 16 vCPUs (AMD EPYC).", "Together these used 8.7 vCPU-minutes."]}}